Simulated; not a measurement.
{"formula": "MnAu3Zn4", "space_group": "C2/m", "property": "magnetic ground state among collinear orders", "method": {"name": "r²SCAN", "program": "dft", "known_error": "On metals of V to Ni other than oxides and halides in our tests, it told rightly whether a magnet has a net moment or is an antiferromagnet in 82 of 96, made strong magnets' net moments 14% too large on average, and gave moments to 13 of 22 that have no magnetic order. Its competing phases and elements may have used any of our builds. Put on one zero, their energies agreed within 0.13 meV per atom in nine of ten, but about one magnetic run in fifty ended in another state."}, "notes": ["The moments are spins alone, and a site's is that within a sphere whose radius is about 0.4 of its atom's shortest bond.", "The values with spin–orbit coupling rest on a further run, with no atom moved and the spins started along c. All the others leave it out.", "Plain r²SCAN's moments in the antiferromagnetic metals that we tested were about right where the measured ones are large, but 1 to 2 μB too high where those are about 2 μB or less. Plain r²SCAN also gives moments, small or large, to many metals that have no magnetic order."], "caution": "Some of these results are doubtful; see the notes after them.", "structure": {"cell": {"a": 18.041, "b": 2.945, "c": 4.881, "beta": 105.67}, "sites": [["Mn", "2a", 0, 0, 0], ["Au", "2d", 0, 0.5, 0.5], ["Au", "4i", 0.2549, 0, 0.2539], ["Zn", "4i", 0.1237, 0, 0.4518], ["Zn", "4i", 0.3751, 0, 0.0265]], "relaxed_in": "r²SCAN", "starting_structure": "a calculated one from the Alexandria database"}, "values": {"magnetic_order": "antiferromagnetic", "kind_of_order_is_decided_in_this_method": true, "net_moment_μB_per_formula_unit": 0.0, "site_moments_μB": {"Mn": [3.96, -3.96]}, "with_spin_orbit": {"sizes_of_spin_moments_μB": {"Mn": 3.95}}, "without_it_on_the_same_k_points": {"sizes_of_spin_moments_μB": {"Mn": 3.96}}, "list_of_orders": [{"order": "the ground state's order (spins opposed in all of the Mn–Mn pairs at 2.98 Å, none at 4.90 Å and half at 9.04 Å)", "energy_meV_per_magnetic_atom": -69}, {"order": "spins opposed in none of the Mn–Mn pairs at 2.98 Å, all at 4.90 Å and all at 9.04 Å", "energy_meV_per_magnetic_atom": -63}, {"order": "spins opposed in none of the Mn–Mn pairs at 2.98 Å, all at 4.90 Å and none at 9.04 Å", "energy_meV_per_magnetic_atom": -63}, {"order": "spins opposed in half of the Mn–Mn pairs at 2.98 Å, none at 4.90 Å and 1/4 at 9.04 Å", "energy_meV_per_magnetic_atom": -47}, {"order": "parallel spins", "energy_meV_per_magnetic_atom": 0}]}, "ground_state": {"method": "r²SCAN", "program": "dft", "energy_above_hull_meV_per_atom": 76}, "notes_on_the_results": {"notes": ["By their coarse meshes of k-points, the list's energies can be several meV off.", "Spins are opposed in all of the Mn–Mn pairs at 2.94 Å. The spins form alternating (110) layers, 2.9 Å apart.", "This is the lowest state found from eight collinear starts. The list's distances and energies, per Mn, are from rougher runs with fewer k-points, on the structure relaxed from parallel spins. With the two compared states relaxed and with the full k-points, this state lies 82 meV per Mn below parallel spins. The list leaves out further states, from +7.2 up."]}}